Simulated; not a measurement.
{"film": "amorphous Ta₂O₅", "guest": "Pb", "charge": "+2", "method": "Plane-wave PAW DFT in our DFT code, at Γ, in fixed periodic cells with one added atom of the guest. Many starts were proposed by a learned potential, and r²SCAN found every structure here, with a cutoff of 330 eV, coarse grids and a held total spin. Energies are single points at those structures, with a free spin and the program's search for lower electronic states, in r²SCAN, r²SCAN+rVV10 and PBEsol at 570 eV, and in HSE06 and DD-PBE0 at 510 eV. (The cutoffs are smooth, and the program's warnings quote their upper ends, 10% higher.) Another method may prefer another site, spin or path than r²SCAN's. DD-PBE0 is PBE0 with 1/ε∞ of exact exchange, here 0.23. A full shell with a wide gap was tested for a magnetic state only in r²SCAN. There is no spin–orbit coupling, and no thermal or zero-point term. A cell's highest filled and lowest empty Kohn–Sham levels are given where they lie at the guest, shifted for its images, which can put them outside the gap.", "cells": "The film is modelled by 6 periodic cells, with no surface, which were chosen from 8 for a low energy and a wide gap. First the learned potential PET-MAD-S 1.6 quenched them from the melt at a median rate of about 70 K/ps, with springs to keep hot anions from pairing. r²SCAN, in an earlier build of our DFT code, then aged each by keeping whichever of over 100 local disturbances lowered it, and r²SCAN+rVV10 relaxed it to zero stress. This record uses 3 of them.", "check_against_measurements": "This film and charge haven't been checked. In the method's main check, which it missed, singly charged ions' barriers in SiO₂ and As₂Se₃ were about a quarter too low. Six looser comparisons were from 56% too low to 31% too high, and four disputed or doubtful measurements were missed by factors of 2 to 9.", "known_errors": "Cells' barriers scatter by a median 21% of their mean. A missed chain leaves a barrier too high, and a missed site too low. Searched twice as hard from another seed, 11 barriers under 2.8 eV moved by a mean of 7% (37% at worst). Higher ones are usually too high: 11 moved by a mean of 12% (39% at worst), mostly downwards. The RPA, at r²SCAN's structures, differed from 113 full shells' barriers by a mean of 4%, and VASP's r²SCAN from 14 barriers by 1%. In cells four times as large, 9 barriers at charge +1 moved by a mean of 1.4%, and 3 other saddles weren't found again. Real films have rarer and deeper traps, and other defects, than a few small cells do.", "film_alone": {"atoms_in_a_cell": {"O": 75, "Ta": 30}, "density_g_per_cm3": 7.82, "r²SCAN_permittivity_at_Γ_as_a_median_of_three_cells": {"static": 22.33, "optical": 4.35}, "gap_at_Γ_eV": {"r²SCAN": 3.74, "r²SCAN+rVV10": 3.73, "PBEsol": 3.27, "HSE06": 4.81, "DD-PBE0": 5.39}}, "definitions": "A cell's barrier is the highest top on the lowest chain of hops found that takes the guest from its lowest site to a site at least 10 Å away, and counts from the lowest site. The search, in r²SCAN, pulled the guest from the low sites in many directions, ran elastic bands between some of them, converged the saddles that mattered, and relaxed to both sides of each. The other methods were run only at the first site and r²SCAN's one or two highest tops, so they can miss their own highest. It's that atom's own barrier, with no field and no other defect. The charge is the whole cell's, and the barrier has no correction for its images. The film's strain energy is that of its atoms as they stand, with the guest taken away, over the untouched film. Its lasting change compares the last site with the first, each emptied and relaxed. Two of the film's atoms count as bonded up to 0.33 Å over their covalent radii's sum, unless both are Si, Ge, B or P and they share two or more N, O or C neighbours. A bond is listed as broken or made only if their distance also changes by over 0.5 Å, and a metal's contacts with metals, Si or Ge aren't listed.", "this_charge's_mean_energy_over_the_stablest_at_mid-gap_eV": {"r²SCAN": 0.0, "HSE06": 0.0}, "mean_barrier_eV": {"r²SCAN": 3.01, "r²SCAN+rVV10": 3.0, "PBEsol": 2.65, "HSE06": 3.03, "DD-PBE0": 3.03}, "methods_spread_percent_of_r²SCAN's": 13, "methods_agree_on_the_cells'_order": true, "rates": {"about": "log₁₀ of the rate a second of such a move, from each method's mean barrier, with an assumed prefactor of 10¹³ a second, no field, and the film and the charge unchanged. An error of 0.2 eV is 1.5 powers of ten at 400 °C.", "100 °C": {"r²SCAN": -27.7, "r²SCAN+rVV10": -27.5, "PBEsol": -22.8, "HSE06": -27.9, "DD-PBE0": -27.9, "r²SCAN's_slowest_and_fastest_cells": [-38.2, -15.0]}, "400 °C": {"r²SCAN": -9.5, "r²SCAN+rVV10": -9.5, "PBEsol": -6.8, "HSE06": -9.7, "DD-PBE0": -9.7, "r²SCAN's_slowest_and_fastest_cells": [-15.4, -2.5]}}, "by_cell": {"cell 1": {"search": "8 paths that a learned potential proposed, 712 pulls and 47 bands met 92 sites and 37 converged saddles, in 20,177 force calls, of which the last 4,864 gained little or nothing. It had gone on from a lower site that was found after it first ended.", "barrier_eV": {"r²SCAN": 3.17, "r²SCAN+rVV10": 3.17, "PBEsol": 2.75, "HSE06": 3.17, "DD-PBE0": 3.17}, "r²SCAN": {"lowest_site": {"film's_bonds_changed": {"broken": {"Ta–O": 4}, "made": {"Ta–O": 5}}, "neighbours_Å": "O 2.32, O 2.33, O 2.52, O 2.70", "guest's_Bader_charge_e": 1.5, "cell's_moment_μB": 0, "film's_strain_energy_eV": 1.03, "atoms_within_3.6_Å_of_the_guest_xyz": "O 0.60 2.14 0.67; O 1.39 0.30 -1.84; O 2.21 -1.19 0.29; O -1.07 2.06 -1.36; O -2.56 0.07 -1.30; O 1.00 -2.38 -1.66; O -1.75 -2.40 -0.85; O 2.15 0.68 2.47; O -2.03 2.27 1.54; Ta -1.19 3.25 0.19; O 1.03 -1.60 2.91; O -0.34 1.14 3.29; Ta 2.63 -1.35 -1.87"}, "highest_top": {"distance_from_the_lowest_site_Å": 2.0, "film's_bonds_changed_since_then": "none", "neighbours_Å": "O 2.27, O 2.29, O 2.50, O 2.59, O 2.65", "guest's_Bader_charge_e": 1.44, "cell's_moment_μB": 0, "highest_filled_level": {"over_the_film's_valence_edge_eV": 0.08, "share_on_the_guest": 0.2}, "film's_strain_energy_eV": 2.41, "atoms_within_3.6_Å_of_the_guest_xyz": "O -0.79 1.01 1.87; O -0.01 -1.49 -1.74; O -2.33 0.78 -0.48; O 2.19 0.63 1.23; O -0.39 1.39 -2.23; O 0.82 -2.70 0.95; O 2.62 -1.46 -0.50; Ta 0.99 1.37 2.56; Ta 0.04 -0.19 -3.10; O -1.13 3.11 -0.11; O 0.83 -0.74 3.17; Ta -2.53 1.94 1.12; Ta 1.38 -2.88 -1.13; O 1.96 0.04 -2.80"}, "hops": [{"top_eV": 3.17, "neighbours_at_the_top_Å": "O 2.27, O 2.29, O 2.50, O 2.59, O 2.65", "next_site_eV": 0.65, "neighbours_there_Å": "O 2.42, O 2.45, O 2.49, O 2.49, O 2.72", "guest_moves_Å": 5.5, "film's_largest_move_Å": 0.4}, {"top_eV": 2.63, "neighbours_at_the_top_Å": "O 2.30, O 2.34, O 2.42, O 2.54", "next_site_eV": 0.79, "neighbours_there_Å": "O 2.30, O 2.31, O 2.39", "guest_moves_Å": 4.2, "film's_largest_move_Å": 0.5}, {"top_eV": 2.2, "neighbours_at_the_top_Å": "O 2.37, O 2.40, O 2.44, O 2.48, O 2.69", "next_site_eV": 2.0, "neighbours_there_Å": "O 2.40, O 2.49, O 2.51, O 2.58, O 2.72", "guest_moves_Å": 4.8, "film's_largest_move_Å": 1.9, "lesser_sites_passed": 3}], "film's_bonds_changed_at_the_end": {"broken": {"Ta–O": 6}, "made": {"Ta–O": 3}}, "lasting_change_in_the_film_eV": 0.0}}, "cell 2": {"search": "3 paths that a learned potential proposed, 275 pulls and 14 bands met 52 sites and 15 converged saddles, in 7,791 force calls, of which the last 4,648 gained little or nothing.", "barrier_eV": {"r²SCAN": 3.79, "r²SCAN+rVV10": 3.76, "PBEsol": 3.34, "HSE06": 3.77, "DD-PBE0": 3.78}, "r²SCAN": {"lowest_site": {"film's_bonds_changed": "none", "neighbours_Å": "O 2.38, O 2.49, O 2.55, O 2.65, O 2.69, O 2.70", "guest's_Bader_charge_e": 1.54, "cell's_moment_μB": 0, "film's_strain_energy_eV": 1.05, "atoms_within_3.6_Å_of_the_guest_xyz": "O -2.02 0.93 -0.84; O 0.10 2.43 -0.54; O -0.01 -2.39 0.87; O 2.41 1.06 0.30; O 0.98 -1.02 -2.30; O -2.16 -0.90 1.33; O 0.92 0.39 2.69; O -1.53 1.68 2.08; O 2.94 -1.15 -0.64; Ta 1.92 2.92 0.00; Ta -2.08 -2.77 0.90"}, "highest_top": {"distance_from_the_lowest_site_Å": 10.4, "film's_bonds_changed_since_then": {"broken": {"Ta–O": 1}, "made": {"Ta–O": 2}}, "neighbours_Å": "O 2.22, O 2.28, O 2.49, O 2.61", "guest's_Bader_charge_e": 1.4, "cell's_moment_μB": 0, "highest_filled_level": {"over_the_film's_valence_edge_eV": 0.01, "share_on_the_guest": 0.18}, "film's_strain_energy_eV": 3.05, "atoms_within_3.6_Å_of_the_guest_xyz": "O 2.06 -0.49 0.66; O 0.02 -2.20 0.60; O -1.68 1.72 -0.65; O 1.41 1.54 -1.56; O 0.12 -0.48 2.72; O -2.29 -0.39 1.65; Ta -3.00 0.53 -0.05; O -0.59 -2.10 -2.20; Ta 2.93 1.02 -0.34; O -2.71 -1.38 -0.81; Ta 1.36 -1.95 2.06; O 2.09 2.24 1.04; Ta -1.18 -3.06 -0.68; O -1.09 2.05 2.53; Ta -0.46 3.18 -1.50; O -0.02 3.53 0.39"}, "hops": [{"top_eV": 3.69, "neighbours_at_the_top_Å": "O 2.20, O 2.33, O 2.36, O 2.43, O 2.64", "next_site_eV": 0.45, "neighbours_there_Å": "O 2.40, O 2.41, O 2.43, O 2.62", "guest_moves_Å": 6.0, "film's_largest_move_Å": 0.3}, {"top_eV": 3.14, "neighbours_at_the_top_Å": "O 2.27, O 2.33, O 2.37, O 2.44, O 2.67", "next_site_eV": 2.97, "neighbours_there_Å": "O 2.28, O 2.39, O 2.42, O 2.50, O 2.51, O 2.58", "guest_moves_Å": 3.2, "film's_largest_move_Å": 0.4}, {"top_eV": 3.79, "neighbours_at_the_top_Å": "O 2.22, O 2.28, O 2.49, O 2.61", "next_site_eV": 2.68, "neighbours_there_Å": "O 2.36, O 2.36, O 2.37, O 2.50, O 2.56, O 2.64", "guest_moves_Å": 2.6, "film's_largest_move_Å": 0.9, "lesser_sites_passed": 1}], "film's_bonds_changed_at_the_end": {"broken": {"Ta–O": 2}, "made": {"Ta–O": 2}}, "lasting_change_in_the_film_eV": 0.0}}, "cell 3": {"search": "166 pulls and 18 bands met 38 sites and 15 converged saddles, in 6,553 force calls, until nothing was left to try.", "barrier_eV": {"r²SCAN": 2.07, "r²SCAN+rVV10": 2.06, "PBEsol": 1.85, "HSE06": 2.16, "DD-PBE0": 2.14}, "r²SCAN": {"lowest_site": {"film's_bonds_changed": {"broken": {"Ta–O": 1}}, "neighbours_Å": "O 2.37, O 2.41, O 2.52, O 2.57", "guest's_Bader_charge_e": 1.47, "cell's_moment_μB": 0, "film's_strain_energy_eV": 1.59, "atoms_within_3.6_Å_of_the_guest_xyz": "O 1.88 -1.12 -0.92; O -0.92 -2.20 0.32; O 0.27 1.34 2.11; O -0.77 -1.30 -2.09; O 0.60 -1.57 2.18; O 2.63 0.23 1.62; O 1.12 2.16 -2.15; O -3.17 -0.61 -0.58; O -1.57 2.11 -1.98; O -1.80 2.74 0.60; Ta 1.28 -0.16 3.14; Ta -2.30 -2.18 -1.20; Ta 0.98 -1.96 -2.60"}, "highest_top": {"distance_from_the_lowest_site_Å": 10.0, "film's_bonds_changed_since_then": {"made": {"Ta–O": 1}}, "neighbours_Å": "O 2.33, O 2.44, O 2.47, O 2.55, O 2.72", "guest's_Bader_charge_e": 1.44, "cell's_moment_μB": 0, "film's_strain_energy_eV": 2.03, "atoms_within_3.6_Å_of_the_guest_xyz": "O 1.56 -0.66 1.59; O -1.23 -1.68 1.27; O 0.52 2.18 -1.04; O 0.25 -0.47 -2.49; O -2.58 -0.31 -0.80; O -0.73 -2.54 -1.05; O 2.93 0.93 -0.18; Ta 0.43 1.43 -2.69; Ta 0.12 -1.48 2.73; O -0.81 0.13 3.06; Ta -2.41 -2.09 -0.21; O 0.74 2.88 1.46; O 2.59 -2.10 -0.58; Ta 2.22 2.66 0.29; O -1.61 1.45 -2.78"}, "hops": [{"top_eV": 2.07, "neighbours_at_the_top_Å": "O 2.35, O 2.41, O 2.50, O 2.57", "next_site_eV": 0.19, "neighbours_there_Å": "O 2.45, O 2.46, O 2.62, O 2.65, O 2.67", "guest_moves_Å": 5.1, "film's_largest_move_Å": 0.5, "lesser_sites_passed": 3}, {"top_eV": 2.02, "neighbours_at_the_top_Å": "O 2.29, O 2.43, O 2.43, O 2.60, O 2.72", "next_site_eV": 0.54, "neighbours_there_Å": "O 2.37, O 2.50, O 2.51, O 2.58, O 2.63, O 2.68", "guest_moves_Å": 5.9, "film's_largest_move_Å": 0.3, "lesser_sites_passed": 2}, {"top_eV": 2.07, "neighbours_at_the_top_Å": "O 2.33, O 2.44, O 2.47, O 2.55, O 2.72", "next_site_eV": 1.04, "neighbours_there_Å": "O 2.29, O 2.39, O 2.58, O 2.59, O 2.67, O 2.70", "guest_moves_Å": 3.7, "film's_largest_move_Å": 0.7}], "film's_bonds_changed_at_the_end": {"broken": {"Ta–O": 1}}, "lasting_change_in_the_film_eV": 0.0}}}, "run_times": ["further relaxations at one charge, in r²SCAN at the searches' cutoff, in our DFT code, 3 runs (106 atoms): 60 to 106 s each on one H100.", "a stretch of the search for hops, in r²SCAN at the searches' cutoff, in our DFT code, 7 runs (106 atoms): 303 to 936 s each on one H100.", "searches for saddles and their ends with a learned potential, and not DFT, 6 runs (106 atoms): 271 to 773 s each on one shared H100.", "saddles from proposed paths, in r²SCAN at the searches' cutoff, in our DFT code, 3 runs (106 atoms): 35 to 56 s each on one H100.", "relaxations of the film with the guest taken out, in r²SCAN at the searches' cutoff, in our DFT code, 4 runs (105 atoms): 148 to 456 s each on 4 vCPUs (AMD EPYC 9755).", "single points in r²SCAN, with the search for lower states, in our DFT code, 8 runs (105 to 106 atoms): 107 to 928 s each on 8 vCPUs (AMD EPYC 9755).", "single points in r²SCAN, then r²SCAN+rVV10, then PBEsol, with the search for lower states, in our DFT code, 8 runs (106 atoms): 194 to 360 s each on 8 vCPUs (AMD EPYC 9755).", "single points in HSE06, then DD-PBE0, with the search for lower states, in our DFT code, 5 runs (106 atoms): 17 to 20 s each on one H100.", "single points in HSE06, then DD-PBE0, with the search for lower states, in our DFT code, 3 runs (106 atoms): 382 to 455 s each on 16 vCPUs (AMD EPYC 9755, Intel Xeon 6975P-C)."]}